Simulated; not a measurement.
{"formula": "Ti3NbPd2", "space_group": "P4/mmm", "property": "optical response and colour of a metal", "method": {"name": "r²SCAN", "program": "dft", "known_error": "In our tests on 21 metals, its reflectance near 633 nm missed the measured one by 4 percentage points in the median, but by 19 to 28 in copper, TiN and AuAl₂, and in an earlier test by 38 in VN."}, "notes": ["The spectrum is that of independent particles, without local fields or spin–orbit coupling. The free electrons' damping isn't calculated, but taken as 0.1 eV. The transitions between bands are smeared by 0.1 eV, and their lifetimes, which would smooth peaks and dips, are left out.", "A reflectance is a flat surface's at normal incidence, and the colour is that of its mirror reflection in daylight. They and ε are means over polarisations. The film is free-standing and has that mean ε, and the sunlight is AM1.5G. The sphere is far smaller than the wavelength, and a value for a range is a mean over photon energy. The dip is the lowest clear local minimum from 390 to 750 nm, and its place is only rough.", "The lowest plasmon is taken as the first energy at which ε₁ rises through zero with an ε₂ under 2, or under 5 if that zero is sharp. The strongest peak of energy loss can lie far higher. Over 8 eV ε₁ often grazes zero, so the plasmon can be many eV wide, and another zero could have counted. Its energy hasn't been tested against measurement."], "structure": {"cell": {"a": 3.228, "c": 9.299}, "sites": [["Ti", "1a", 0, 0, 0], ["Ti", "2g", 0, 0, 0.3323], ["Nb", "1d", 0.5, 0.5, 0.5], ["Pd", "2h", 0.5, 0.5, 0.1565]], "relaxed_in": "r²SCAN", "starting_structure": "a calculated one from the Alexandria database"}, "values": {"unscreened_plasma_energy_of_free_electrons_eV": 4.4, "least_unscreened_plasma_energy_over_polarisations_eV": 3.56, "polarisation_of_plasmon_and_onset": "across c", "lowest_plasmon_eV": 11.37, "interband_onset_eV": null, "reflectance_percent": {"450 nm": 49, "550 nm": 53, "633 nm": 62, "650 nm": 63}, "permittivity_at_633_nm": {"ε1": -7.8, "ε2": 17}, "dip_in_reflectance": {"wavelength_nm": 400, "reflectance_percent": 47}, "interband_ε2": {"0.5 eV": 77, "0.75 eV": 67, "1 eV": 54, "1.25 eV": 36, "1.5 eV": 33, "2 eV": 16, "3 eV": 15, "5 eV": 10}, "plasmonic_quality_−ε1/ε2_at_633_nm": 0.45, "colour_CIELAB": {"L*": 78, "a*": 5, "b*": 6, "C*": 7}, "sunlight_absorbed_by_an_opaque_piece_percent": 37, "daylight_through_a_10_nm_film_percent": 28, "width_of_hyperbolic_range_eV": 0.0, "absorption_of_a_small_sphere_in_water_um2_per_um3": {"400 to 700 nm": 16, "700 to 1350 nm": 3.9}, "mean_interband_ε2_from_800_to_2500_nm": 51}, "ground_state": {"method": "r²SCAN", "program": "dft", "energy_above_hull_meV_per_atom": 54, "magnetic_order": "none"}, "notes_on_the_results": {"notes": ["The free electrons' plasma energy is 4.40 eV (4.8 across c and 3.6 along c). The plasmon is given for light polarised across c, where the crystal conducts best. That polarisation's ε₁ first rises through zero at 2.54 eV, but with an ε₂ of 14 that is too damped to count as a plasmon. The lowest zero that is sharp, or has little loss, is the plasmon at 11.37 eV.", "For light polarised across c, the ε₂ of the transitions between bands is already over 1 at 0.3 eV, the lowest energy that is looked at, so no onset is given. A clear window, in which it stays under 1 just above the plasmon, is looked for only where the plasmon lies under 5 eV.", "At 633 nm, depending on the polarisation, it reflects 65% across c and 55% along c, a contrast of 10 points.", "The absorption of a small sphere of it in water has no strong, clear peak between 0.5 and 5 eV, but rises to 51 μm² per μm³ by 5 eV. The sphere's plasmon needs ε₁ near −3.5 and a small ε₂.", "From 2.12 eV to 2.54 eV, ε₁ is negative for one polarisation and positive for another, and that is the widest of several such stretches. But to count as hyperbolic it has to be larger in size than ε₂ in both, and no such range is 0.05 eV wide. Within that stretch it comes nearest at 2.41 eV, where ε is −1.8 + 13i across c and 2.2 + 17i along c."]}, "run_times": {"this_property": ["r²SCAN single point with independent-particle optics (6 atoms, 588 k-points, 147-point k-mesh for the optics, 105 bands, k·p interpolation between the k-points): 38 s on 4 vCPUs (AMD EPYC)."]}}